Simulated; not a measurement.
{"formula": "K3Sc3MoO8", "space_group": "C2/m", "property": "effective masses", "method": {"name": "r²SCAN+U without spin–orbit coupling or phonons, as the bare bands' conductivity masses, averaged over each edge's carriers at 300 K", "program": "The DFT code and BoltzTraP2 26.3.1"}, "notes": ["A carrier's mass is the harmonic mean over directions.", "The distance to the next band is the least at one k-point, among the states within 0.1 eV of the edge.", "The moments are held in their order, which a real crystal may have lost at 300 K. Another order, even of nearly the same energy, can halve or double a heavy mass.", "Values are capped at 50 mₑ. A heavier mass is only rough, and the interpolation's noise can make it far too light.", "These masses can depend strongly on the U, and with the same U two codes differed by a quarter in one of our tests. Real carriers in such a crystal may hop as small polarons, which are left out.", "The remaining notes are on the crystal's structure and ground state.", "The gap in r²SCAN+U may be too narrow, but a U on Mo or W can also open a gap in a crystal that is really a metal.", "r²SCAN+U can choose the wrong magnetic order, or give one to a crystal that really has none.", "With a U, an order of the d orbitals can distort a crystal far more than it really does."], "caution": "Some of these results are doubtful; see the notes after them.", "structure": {"cell": {"a": 11.072, "b": 6.321, "c": 7.188, "beta": 120.84}, "sites": [["K", "2a", 0, 0, 0], ["K", "4e", 0.25, 0.25, 0], ["Sc", "2d", 0, 0.5, 0.5], ["Sc", "4f", 0.25, 0.25, 0.5], ["Mo", "2c", 0, 0, 0.5], ["O", "4i", 0.2232, 0, 0.6717], ["O", "4i", 0.277, 0, 0.3268], ["O", "8j", 0.0235, 0.2392, 0.3303]], "relaxed_in": "r²SCAN+U (U = 2.7 eV on Mo)", "starting_structure": "a calculated one from the Alexandria database"}, "values": {"electron_mass_mₑ": 3.3, "electron_masses_by_direction_mₑ": {"along b": 1.2, "along c": 12, "normal to the bc plane": "over 50"}, "electron_density_of_states_mass_mₑ": 5.3, "effective_density_of_conduction_states_at_300_K_per_cm3": 3e+20, "distance_to_the_next_conduction_band_of_its_spin_eV": 0.88, "hole_mass_mₑ": 41, "hole_masses_by_direction_mₑ": {"at 3° from a": 28, "along b": 32, "at 3° from the normal to the ab plane": "over 50"}, "hole_density_of_states_mass_mₑ": 14, "effective_density_of_valence_states_at_300_K_per_cm3": 1.3e+21, "distance_to_the_next_valence_band_of_its_spin_eV": 0.12}, "ground_state": {"method": "r²SCAN+U", "program": "dft", "energy_above_hull_meV_per_atom": 29, "magnetic_order": "antiferromagnetic"}, "notes_on_the_results": {"notes": ["Electrons: 1.22 mₑ along b, 12.3 along c and 770 normal to the bc plane, with a harmonic mean of 3.32. Their density-of-states mass, with all bands and valleys, is 5.26 mₑ. At the edge's own wavevector, the next band of its spin lies 0.89 eV higher. Among the states within 0.1 eV of the edge, that vertical distance falls to about 0.88 eV.", "Holes: 28.2 mₑ at 3° from a, 32.4 along b and 150 at 3° from the normal to the ab plane, with a harmonic mean of 41.2. Their density-of-states mass, with all bands and valleys, is 14.2 mₑ. At the edge's own wavevector, the next band of its spin lies 0.23 eV lower. Among the states within 0.1 eV of the edge, that vertical distance falls to about 0.12 eV.", "The magnetic cell is twice as large as the crystal's primitive cell. That folds the bands, so the next band can be the same one, brought from another wavevector.", "The remaining notes are on the crystal's structure and ground state.", "The crystal's structure is within 0.1 Å of space group R-3m.", "The crystal's relaxation began in space group R-3m with 15 atoms in the primitive cell, and didn't keep that symmetry.", "The lowest calculated mixture of competing phases rests on the fitted energy of Mo, with which that metal's compounds are usually off by 0.1 eV for each of its atoms, and seldom by over 0.3. Alloys and other metal-rich compounds of Mo are left out in r²SCAN+U, and one of them might lower the mixture."], "on_the_method": {"known_error": "We have no test on magnets or on bands as narrow as its electrons' and holes', whose masses depend strongly on the functional and the U, and whose real carriers often hop as small polarons."}}, "run_times": {"this_property": ["r²SCAN+U single point with band energies, 5 runs (30 atoms, 90 k-points, spin-polarised): from 41 s (bands at 40 k-points) to 3.6 min (bands at 320 k-points) on 16 vCPUs (Intel Xeon), summing to 11 min.", "BoltzTraP2, band interpolation and Boltzmann transport (30 atoms, 6 bands, 463 irreducible k-points): 6 s on 4 vCPUs (AMD EPYC).", "Together these used 3.0 vCPU-hours."]}}